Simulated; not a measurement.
{"film": "amorphous In–Ga oxide (In:Ga = 2:1)", "defect": "an oxygen vacancy", "method": "Plane-wave PAW DFT in VASP 6.6.1, with the potentials In_d, Ga_d_GW, Zn, O and H, at 450 eV, in a periodic amorphous cell of about 72 metal atoms, made self-consistent at the one k-point (¼, ¼, ¼). Each run begins with a rough one in PBEsol, which in a charged cell gives a BRMIX warning, as it starts from neutral atoms. Every run is a single point at a structure that r²SCAN relaxed in our DFT code, in a cell that a learned potential had quenched. A defect's structure is a minimum from a search about one site. It needn't be the lowest there, nor its charge the stable one. The cell has one defect for about 100 O, and a uniform background cancels any charge. Its O are matched to the perfect film's by the least movement, which also names any vacant site, and a distance from the defect is from the nearest of that site and its H. r²SCAN and LAK are meta-GGAs, and HSE06 is a screened hybrid. A quadrupole coupling, as NMR sees it, is C_Q = eQV_zz/h, where V_zz is the largest principal value in size of the electric field gradient at the nucleus, with the atoms at rest and no spin. η is that tensor's asymmetry, from 0 to 1, and near 1 the sign of C_Q means little. Q is 2.85783 for ²H, −25.58 for ¹⁷O, 772 for ¹¹⁵In, 107 for ⁷¹Ga and 122 for ⁶⁷Zn, in mb (Pyykkö, Mol. Phys. 116, 1328, 2018), the last good to 8%. The cores are frozen, so their polarisation is left out. The atoms described are any H, any hydroxyl's O, the nearest metal to any H on metal and, where electrons are trapped, the nearby metal or pair of metals whose spheres gain most s electrons in r²SCAN. Beside an H, those must also match the metals that hold the electrons in our DFT code. If that leaves no O or no metal, the most changed one is added, which is that within 4 Å whose 1s level the defect moves most, up or down. In, Ga and Zn count as bonded to O within 2.65, 2.35 and 2.5 Å, and to H within 2.45, 2.2 and 2.25, and H to O within 1.3.", "film's_making": "The film is modelled by 8 cubic, periodic and stoichiometric cells of 180 atoms, with no surface and no hydrogen of their own. A learned potential cooled each from a melt, at 10 K/ps from 1,900 to 700 K, at no pressure. r²SCAN relaxed the cells to zero pressure, though a cube keeps a shear stress of about 1 GPa, and aged them: it put a vacancy (neutral, and +2) or a proton at each O, or a hydride beside each metal atom, relaxed, undid that and relaxed again, and kept any form that was over 0.04 eV lower with no O–O or metal–metal bond. A wider search can still find lower ones. A sputtered or ALD film isn't made so, and its structure may differ.", "known_errors": "Against PySCF's r²SCAN with all electrons in 11 small molecules, the gradients at In, Ga and Zn were on average 10 to 12% too small with the usual potentials, and 2 to 4% with semicore ones, which free the next s and p shells. With either they were about 4% too small at O, and 3% too large at H. In four cells of amorphous InGaZnO₄, semicore potentials raised In's by 10%, Ga's by 9% and Zn's by 4%. No value here is corrected for that. In five defects' cells with the usual potentials, a cutoff of 600 eV or four k-points moved an element's in r²SCAN by under 1% on average. No larger cell was tried, and no second code has repeated a film.", "lab_check": "Against seven measured couplings of Zn, Ga and O in crystalline oxides and hydroxides, r²SCAN's median miss was 20%, which misses our bar of 15%, LAK's 20% and HSE06's 18%. r²SCAN's were 20 to 26% too small at three Ga, 43% at the one Zn, and up to 17% too large at three O. With semicore potentials, which we tried afterwards, its median miss was 18%. We found none at In or H, or in a film.", "series": "Quadrupole couplings: oxygen vacancies in amorphous In–Ga oxide (In:Ga = 2:1)", "cell": {"name": "cell 5, site 160", "atoms_with_no_defect": "In48 Ga24 O108", "side_Å": 13.2, "film's_density_g/cm³": 6.44}, "charge": "0", "metals_about_the_vacant_site_in_the_perfect_film": "InGa2", "atoms_within_4_Å_of_the_defect_or_described_below,_by_their_numbers_in_this_cell,_xyz_in_Å": "the vacant site: 0.00 0.00 0.00; Ga 64: -1.29 0.36 0.66; In 40: 0.37 1.29 -1.57; Ga 51: 1.32 -1.62 0.03; O 173: 2.21 -0.27 -1.31; O 158: 0.40 -2.21 -1.46; O 152: 2.24 -0.42 1.41; O 172: -2.72 -0.06 -0.56; O 157: -1.40 2.04 1.56; O 118: -2.04 -0.66 2.04; O 165: 0.16 -2.74 1.21; In 32: -1.63 -1.72 -1.88; O 114: -1.10 0.10 -2.88; O 110: 2.04 2.41 -0.63; O 78: -1.42 2.68 -1.33; In 41: 3.41 0.89 0.05; Ga 53: 1.69 0.03 3.10; O 97: -2.43 -2.63 -0.18; O 80: 1.08 1.80 3.20; In 2: -3.01 1.40 -2.01; In 7: -1.07 -2.35 2.92; O 136: 0.40 -1.07 3.79; O 117: 2.67 -2.93 0.32; Ga 57: -0.77 2.14 3.28", "about_this_form": ["In r²SCAN this form's highest filled level lies 0.3 to 0.7 eV under the conduction edge. ", "The perfect film here is a lower form of the cell, to which the search for this defect led."], "nuclei": [{"nucleus": "¹⁷O of atom 152", "is": "the most changed O within 4 Å", "neighbours_(and_how_many_O_each_metal_has)": "Ga at 1.84 Å (4 O), Ga at 2.05 Å (5 O), In at 2.21 Å (6 O), In at 2.43 Å (6 O)", "from_the_defect_Å": 2.68, "in_the_perfect_film": "Ga at 1.82 Å (4 O), In at 2.17 Å (6 O), Ga at 2.23 Å (6 O), In at 2.28 Å (6 O)", "moved_from_there_Å": 0.16, "in_the_perfect_film_in_r²SCAN": {"C_Q_MHz": -3.19, "η": 0.66}, "C_Q_MHz": {"r²SCAN": 3.66, "LAK": 3.5, "HSE06": 3.74}, "η": {"r²SCAN": 0.92, "LAK": 0.94, "HSE06": 0.91}}, {"nucleus": "⁷¹Ga of atom 64", "is": "a metal with a share of the trapped electrons", "neighbours": "O at 1.87, 1.91 and 1.93 Å; nearest metal In at 2.93 Å", "from_the_defect_Å": 1.49, "in_the_perfect_film": "O at 1.82, 1.82, 1.86 and 1.87 Å; nearest metal Ga at 3.17 Å", "moved_from_there_Å": 0.33, "s_electrons_gained_in_r²SCAN": 0.1, "in_the_perfect_film_in_r²SCAN": {"C_Q_MHz": 15.6, "η": 0.31}, "C_Q_MHz": {"r²SCAN": 19.4, "LAK": 20.0, "HSE06": 20.1}, "η": {"r²SCAN": 0.64, "LAK": 0.76, "HSE06": 0.67}}, {"nucleus": "¹¹⁵In of atom 40", "is": "a metal with a share of the trapped electrons", "neighbours": "O at 2.20, 2.22, 2.27, 2.30 and 2.44 Å; nearest metal Ga at 2.93 Å", "from_the_defect_Å": 2.07, "in_the_perfect_film": "O at 2.15, 2.16, 2.20, 2.25, 2.28 and 2.35 Å; nearest metal Ga at 3.32 Å", "moved_from_there_Å": 0.11, "s_electrons_gained_in_r²SCAN": 0.09, "in_the_perfect_film_in_r²SCAN": {"C_Q_MHz": 187, "η": 0.91}, "C_Q_MHz": {"r²SCAN": 159, "LAK": 161, "HSE06": 172}, "η": {"r²SCAN": 0.51, "LAK": 0.61, "HSE06": 0.55}}], "other_atoms_within_4_Å": {"columns": "the atom (and its neighbours), its distance from the defect in Å, C_Q in MHz in the perfect film in r²SCAN, the same here in r²SCAN, LAK and HSE06, and η here in r²SCAN", "rows": ["Ga 51 (5 O, was 6 O) 2.09 15.3 -18.0 -18.2 -18.7 0.54", "O 173 (In2Ga2) 2.58 -2.04 -2.27 -2.12 -2.34 0.19", "O 158 (InGa2) 2.68 5.34 5.89 5.56 6.08 0.26", "O 172 (In3Ga) 2.78 3.10 2.24 2.03 2.37 0.67", "O 157 (InGa2) 2.93 6.13 5.95 5.51 6.23 0.49", "O 118 (InGa2) 2.96 4.91 4.91 4.64 5.07 0.70", "O 165 (In3Ga) 3.00 2.03 -2.55 -2.48 -2.58 0.86", "In 32 (6 O) 3.02 213 -219 -217 -230 0.39", "O 114 (In3Ga) 3.09 3.60 3.57 3.27 3.72 0.71", "O 110 (In2Ga) 3.21 5.36 5.28 4.83 5.58 0.46", "O 78 (In3) 3.31 4.66 4.04 3.82 4.34 0.31", "In 41 (6 O) 3.52 137 175 173 186 0.29", "Ga 53 (4 O) 3.53 15.0 12.1 12.1 12.7 0.92", "O 97 (In3) 3.59 5.58 5.76 5.37 6.00 0.27", "O 80 (InGa2) 3.82 5.93 5.98 5.57 6.23 0.45", "In 2 (6 O) 3.88 -85 -85 -84 -88 0.82", "In 7 (6 O) 3.90 -122 -121 -119 -128 0.30", "O 136 (In2Ga2) 3.95 -2.56 -2.36 -2.24 -2.44 0.61", "O 117 (In2Ga2) 3.97 -1.95 1.67 1.59 1.69 0.92", "Ga 57 (4 O) 3.99 22.4 23.0 23.0 23.8 0.89"]}, "run_times": ["r²SCAN ground state, with core levels and field gradients, in VASP, 2 runs (179 to 180 atoms): 797 to 864 s each on 16 vCPUs (AMD EPYC).", "LAK ground state, with core levels and field gradients, in VASP (179 atoms): 693 s on 16 vCPUs (Intel Xeon).", "HSE06 ground state, with core levels and field gradients, in VASP (179 atoms): 3,118 s on 16 vCPUs (AMD EPYC)."]}